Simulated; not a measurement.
{"formula": "V8Al7", "space_group": "P4_2/mnm", "property": "orbital make-up of the electronic states", "method": {"name": "r²SCAN, with Löwdin's projections of the states", "program": "our DFT code", "known_error": "In our tests on 61 crystals, our DFT code and VASP agreed within 0.05 eV on a centre and 1 point on a share nine times in ten, but another choice of orbitals often changes a share by 10 to 60% of itself, and typically moves a centre by 0.1 eV, or by 0.3 for an early metal's d and 0.7 for a metal's p."}, "notes": ["Our DFT code projects the states on free atoms' orbitals, made orthogonal by Löwdin's method, and our own script averages over energy, so counts and shares are approximate.", "A shell's centre is the mean energy of the middle 80% of its filled states, over all its element's atoms, and its marks are the means around their 10% and 90% points. Its count includes its share of the bonds, so a formally empty shell has one too.", "Energies are from the Fermi level, and states are counted down to −17 eV. A shell may have gaps between its marks, so its centre is a mean and needn't be a level. Weight in a distant band can pull a mark far out, and the centre too.", "Densities of states are of both spins, and are converged to about 5%, except beside narrow peaks and in dips. Those at the Fermi level are averaged over about 0.1 eV, so beside a steep edge they take in its tail.", "The rest of the states lies in shells that aren't named, such as most elements' outer s, or in no orbital, as between the atoms. Most metals' empty p shells aren't projected on, so their neighbours' counts and shares take in part of that weight.", "The remaining notes are on the crystal's structure and ground state.", "r²SCAN can give a metal moments that are too large, or that the real one lacks, and can choose the wrong order."], "values": {"filled_shells": {"V 3d": {"electrons_per_atom": 4.0, "centre_eV": -1.5, "lower_mark_eV": -3.5, "upper_mark_eV": -0.4}, "Al 3p": {"electrons_per_atom": 2.4, "centre_eV": -3.39, "lower_mark_eV": -7.3, "upper_mark_eV": -0.9}}, "states_at_the_fermi_level_per_eV_per_atom": 0.7, "mean_states_per_eV_per_atom_in_ranges_from_the_fermi_level": {"−1.5 to 0 eV": 0.99, "−0.3 to 0 eV": 0.72, "0 to 0.3 eV": 0.76, "0 to 1.5 eV": 0.76}, "shares_at_the_fermi_level_percent": {"V 3d": 79, "Al 3p": 12, "the rest": 9}, "states_at_the_fermi_level_per_eV_per_atom_of_its_element": {"V 3d": 1.04, "Al 3p": 0.18}}, "structure": {"cell": {"a": 9.402, "c": 4.874}, "sites": [["V", "8i", 0.1189, 0.4671, 0], ["V", "8j", 0.1822, 0.1822, 0.2476], ["Al", "2a", 0, 0, 0], ["Al", "4f", 0.3923, 0.3923, 0], ["Al", "8i", 0.0647, 0.7314, 0]], "relaxed_in": "r²SCAN", "starting_structure": "a calculated one from the Open Quantum Materials Database"}, "ground_state": {"method": "r²SCAN", "program": "our DFT code", "energy_above_hull_meV_per_atom": 113, "magnetic_order": "antiferromagnetic"}, "notes_on_the_results": {"notes": ["Within 1.5 eV of the Fermi level the density of states, per eV and atom and averaged over about 0.1 eV, is highest (1.25) at −0.80 eV. It stays above half of that from −2.28 to +0.38 eV, which reaches beyond those 1.5 eV. Within 1.5 eV of the Fermi level it is lowest (0.43) at +0.50 eV."]}, "run_times": {"this_property": ["Our DFT code, r²SCAN single point with density of states (30 atoms, 112 k-points, 686-point k-mesh for the density of states, spin-polarised): 5.5 min on 16 vCPUs (Intel Xeon)."]}}